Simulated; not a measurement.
{"formula": "RbMn(CN)3", "space_group": "P2_1/c", "property": "a calculation that gave no result", "of": {"calculation": "magnetocrystalline anisotropy", "settings": {"functional": "r2SCAN", "self-consistent": false}}, "method": {"name": "magnetocrystalline anisotropy, for the crystal as relaxed in r²SCAN", "program": "dft"}, "notes": ["The remaining notes are on the crystal's structure and ground state.", "r²SCAN can choose the wrong magnetic order, or give one to a crystal that really has none."], "caution": "The crystal's structure or ground state is in some doubt; see the notes after the results.", "structure": {"cell": {"a": 6.989, "b": 7.459, "c": 12.346, "beta": 123.81}, "sites": [["Rb", "4e", 0.2272, 0.0632, 0.7471], ["Mn", "2a", 0, 0, 0], ["Mn", "2d", 0.5, 0, 0.5], ["C", "4e", 0.2548, 0.1528, 0.4731], ["C", "4e", 0.3227, 0.7152, 0.9719], ["C", "4e", 0.3644, 0.0103, 0.3151], ["N", "4e", 0.1074, 0.2475, 0.4575], ["N", "4e", 0.2154, 0.6546, 0.4547], ["N", "4e", 0.2849, 0.0204, 0.203]], "relaxed_in": "r²SCAN", "starting_structure": "a measured one from the Crystallography Open Database"}, "ground_state": {"method": "r²SCAN", "program": "dft", "energy_above_hull_meV_per_atom": 114, "magnetic_order": "ferrimagnetic"}, "notes_on_the_results": {"notes": ["The anisotropy is not settled, since the spins' response to spin–orbit coupling comes out unstable. An unstable response may be the method's fault, or the calculated collinear order may be no minimum.", "The remaining notes are on the crystal's structure and ground state.", "Without a U, the gap in r²SCAN of a compound with moments on an open d shell can be several times too narrow."]}, "run_times": {"this_calculation": ["r²SCAN single point with force-theorem magnetic anisotropy, stopped by an error, 3 runs (32 atoms, 36 k-points, spin-polarised): 2.0 to 5.7 min each on 16 vCPUs (AMD EPYC), summing to 11 min."]}}